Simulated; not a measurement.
{"formula": "TaNi15Zn4", "space_group": "P4/mmm", "property": "plasma frequency and Fermi velocity", "method": {"name": "r²SCAN", "program": "The DFT code and BoltzTraP2 26.3.1", "known_error": "In our tests on 28 metals, its plasma frequencies missed the measured ones by 13% in the median and were mostly too high, most of all in the magnets Fe and FeSn, at 1.7 and 2.6 times the measured."}, "notes": ["BoltzTraP2 interpolated the bands from 255 irreducible k-points. The sums over the Fermi surface are at 300 K, without spin–orbit coupling. The plasma frequency is Drude's, unscreened. All electrons are taken to have one mean free path λ, which isn't calculated. Correlations that make electrons heavier are left out.", "These are the figures of the magnetic order that is given, and can change much with that order.", "The remaining notes are on the crystal's structure and ground state.", "r²SCAN can give a metal moments that are too large, or that the real one lacks, and can choose the wrong order."], "caution": "The crystal's structure or ground state is in some doubt; see the notes after the results.", "structure": {"cell": {"a": 3.567, "c": 17.621}, "sites": [["Ta", "1a", 0, 0, 0], ["Ni", "1c", 0.5, 0.5, 0], ["Ni", "2e", 0, 0.5, 0.5], ["Ni", "2h", 0.5, 0.5, 0.203], ["Ni", "2h", 0.5, 0.5, 0.4012], ["Ni", "4i", 0, 0.5, 0.1034], ["Ni", "4i", 0, 0.5, 0.3021], ["Zn", "2g", 0, 0, 0.2041], ["Zn", "2g", 0, 0, 0.4011]], "relaxed_in": "r²SCAN", "starting_structure": "a calculated one from the Alexandria database"}, "values": {"plasma_frequency_eV": 3.3, "rms_fermi_velocity_1e5_m_per_s": 2.94, "resistivity_times_mean_free_path_1e-16_ohm_m2": 15.7, "lowest_plasma_frequency_eV": 2.24, "highest_plasma_frequency_eV": 3.71, "resistivity_times_mean_free_path_along_best_axis_1e-16_ohm_m2": 12.3, "resistivity_times_mean_free_path_along_worst_axis_1e-16_ohm_m2": 35.5, "spin_polarisation_of_current_percent": 19}, "ground_state": {"method": "r²SCAN", "program": "dft", "energy_above_hull_meV_per_atom": 16, "magnetic_order": "ferromagnetic", "kind_of_order_is_decided_in_this_method": false}, "notes_on_the_results": {"notes": ["The plasma frequency is 3.71 eV in the ab plane and 2.24 along c, with a root mean square of 3.30.", "The resistivity times λ is 12.3 × 10⁻¹⁶ Ω m² in the ab plane and 35.5 along c, with a harmonic mean of 15.7.", "The mean plasma frequency is 2.55 eV for the majority spin and 2.09 eV for the minority spin, which add in squares. In these sums the two spins have 0.11 and 0.43 states per eV and atom, with root-mean-square velocities of 5.00 and 2.10 × 10⁵ m/s. With one relaxation time, the current's spin polarisation is 19%, in favour of the majority spin.", "The remaining notes are on the crystal's structure and ground state.", "The magnetic order is undecided, since the lowest states are too close to rank with confidence."]}, "run_times": {"this_property": ["r²SCAN single point with band energies, 8 runs (20 atoms, 968 k-points, spin-polarised): from 59 s (bands at 128 k-points) to 4.5 min (bands at 160 k-points) on 16 vCPUs, summing to 17 min.", "BoltzTraP2, band interpolation and Boltzmann transport, 3 runs (20 atoms, 35 bands): from 10 s (45 irreducible k-points) to 15 s (255 irreducible k-points) on 4 vCPUs (AMD EPYC), summing to 37 s.", "Together these used 4.6 vCPU-hours."]}}